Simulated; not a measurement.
{"formula": "LaPd", "space_group": "Pnma", "property": "optical response and colour of a metal", "method": {"name": "r²SCAN", "program": "dft", "known_error": "In our tests on 21 metals, its reflectance near 633 nm missed the measured one by 4 percentage points in the median, but by 19 to 28 in copper, TiN and AuAl₂, and in an earlier test by 38 in VN."}, "notes": ["The spectrum is that of independent particles, without local fields or spin–orbit coupling. The free electrons' damping isn't calculated, but taken as 0.1 eV. The transitions between bands are smeared by 0.1 eV, and their lifetimes, which would smooth peaks and dips, are left out.", "A reflectance is a flat surface's at normal incidence, and the colour is that of its mirror reflection in daylight. They and ε are means over polarisations. The film is free-standing and has that mean ε, and the sunlight is AM1.5G. The sphere is far smaller than the wavelength, and a value for a range is a mean over photon energy. The dip is the lowest clear local minimum from 390 to 750 nm, and its place is only rough.", "r²SCAN misplaces the f levels of La, so the transitions from or to them are unreliable.", "The lowest plasmon is taken as the first energy at which ε₁ rises through zero with an ε₂ under 2, or under 5 if that zero is sharp. The strongest peak of energy loss can lie far higher. Over 8 eV ε₁ often grazes zero, so the plasmon can be many eV wide, and another zero could have counted. Its energy hasn't been tested against measurement."], "structure": {"cell": {"a": 7.474, "b": 4.737, "c": 5.771}, "sites": [["La", "4c", 0.1858, 0.25, 0.1445], ["Pd", "4c", 0.0427, 0.25, 0.6538]], "relaxed_in": "r²SCAN", "starting_structure": "a calculated one from the Alexandria database"}, "values": {"unscreened_plasma_energy_of_free_electrons_eV": 3.17, "least_unscreened_plasma_energy_over_polarisations_eV": 2.73, "polarisation_of_plasmon_and_onset": "along b", "lowest_plasmon_eV": 10.72, "interband_onset_eV": null, "reflectance_percent": {"450 nm": 40, "550 nm": 52, "633 nm": 55, "650 nm": 54}, "permittivity_at_633_nm": {"ε1": -1.3, "ε2": 20}, "dip_in_reflectance": {"wavelength_nm": 460, "reflectance_percent": 40}, "interband_ε2": {"0.5 eV": 70, "0.75 eV": 43, "1 eV": 30, "1.25 eV": 20, "1.5 eV": 18, "2 eV": 20, "3 eV": 12, "5 eV": 7.9}, "plasmonic_quality_−ε1/ε2_at_633_nm": 0.06, "colour_CIELAB": {"L*": 77, "a*": 2, "b*": 12, "C*": 12}, "sunlight_absorbed_by_an_opaque_piece_percent": 45, "daylight_through_a_10_nm_film_percent": 31, "width_of_hyperbolic_range_eV": 0.0, "absorption_of_a_small_sphere_in_water_um2_per_um3": {"400 to 700 nm": 18, "700 to 1350 nm": 6.7}, "mean_interband_ε2_from_800_to_2500_nm": 33}, "ground_state": {"method": "r²SCAN", "program": "dft", "energy_above_hull_meV_per_atom": 0, "magnetic_order": "none"}, "notes_on_the_results": {"notes": ["The free electrons' plasma energy is 3.17 eV (2.9 along a, 3.8 along b and 2.7 along c). The plasmon is given for light polarised along b, where the crystal conducts best. That polarisation's ε₁ first rises through zero at 2.42 eV, but with an ε₂ of 9.5 that is too damped to count as a plasmon. The lowest zero that is sharp, or has little loss, is the plasmon at 10.72 eV.", "Up to 8 eV, the mean ε₂ of the transitions between bands has a local peak of 13 at 3.2 eV. For light polarised along b, the ε₂ of the transitions between bands is already over 1 at 0.3 eV, the lowest energy that is looked at, so no onset is given. A clear window, in which it stays under 1 just above the plasmon, is looked for only where the plasmon lies under 5 eV.", "At 633 nm, depending on the polarisation, it reflects 55% along a, 53% along b and 57% along c, a contrast of 5 points by the unrounded values.", "The absorption of a small sphere of it in water has no strong, clear peak between 0.5 and 5 eV, but rises to 66 μm² per μm³ by 5 eV. The sphere's plasmon needs ε₁ near −3.5 and a small ε₂.", "From 1.37 eV to 1.95 eV, ε₁ is negative for one polarisation and positive for another, and that is the widest of several such stretches. But to count as hyperbolic it has to be larger in size than ε₂ in both, and no such range is 0.05 eV wide. Within that stretch it comes nearest at 1.46 eV, where ε is 2.2 + 20i along a, −3.3 + 18i along b and 3.2 + 17i along c."]}, "run_times": {"this_property": ["r²SCAN single point with independent-particle optics (8 atoms, 320 k-points, 160-point k-mesh for the optics, 185 bands, k·p interpolation between the k-points): 2.5 min on 4 vCPUs (AMD EPYC)."]}}